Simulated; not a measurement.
{"formula": "Rb2NpI5Cl", "space_group": "I4mm", "property": "magnetic ordering temperature, exchange couplings and magnons", "method": {"name": "r²SCAN+U (U = 1 eV on Np) fit to collinear orders' energies, with a classical Monte Carlo", "program": "The DFT code and UppASD 6.0.2", "known_error": "Our tests had too few crystals with such spins to give its error."}, "notes": ["The couplings are from the energies of collinear orders, with the relaxed crystal held. 10 runs were made, in cells of up to 36 atoms. The k-meshes have 6 to 18 points.", "The Curie–Weiss temperature is much rougher than an ordering temperature, and can have the wrong sign where couplings compete.", "With the same couplings, quantum spins S would have mean-field and Curie–Weiss temperatures (S + 1)/S times as large as these classical ones.", "With a U the couplings and magnons may still be too strong. Classical spins order too low, which can hide that in the temperature.", "The remaining notes are on the crystal's structure and ground state.", "The ground state's moments on neptunium are the spins alone, without the orbital moments that spin–orbit coupling brings. The real moments on neptunium, and their order, may be quite different, or they may vanish.", "With spin–orbit coupling a gap in r²SCAN+U is usually too narrow, so it needn't be nearer the real one than the gap without.", "r²SCAN+U can choose the wrong magnetic order, or give one to a crystal that really has none."], "caution": "Some of these results are doubtful; see the notes after them.", "values": {"neel_temperature_K": null}, "structure": {"cell": {"a": 8.489, "c": 11.237}, "sites": [["Rb", "4b", 0, 0.5, 0], ["Np", "2a", 0, 0, 0.2453], ["I", "2a", 0, 0, 0.51], ["I", "8c", 0.2509, 0.2509, 0.2524], ["Cl", "2a", 0, 0, 0.0169]], "relaxed_in": "r²SCAN+U (U = 1 eV on Np)", "starting_structure": "a calculated one from the Alexandria database"}, "ground_state": {"method": "r²SCAN+U", "program": "dft", "energy_above_hull_meV_per_atom": 41, "magnetic_order": "antiferromagnetic"}, "notes_on_the_results": {"notes": ["Because of the f moments of Np, none of the figures below is given as a value.", "They are fitted to E = −Σ J e·e over pairs of unit vectors, so a positive J favours parallel spins. There are 2 couplings, out to 8.5 Å, which take in those of longer bonds. The fit misses the energies by 0.02 meV per spin, where those energies span 1.6 meV per spin. So large a misfit could hide weak couplings that matter, so the results are rough. The spins are Np 3.0 μB, by the orders' net moments. Spin–orbit coupling is left out, and the functional describes the f moments of Np badly, so what follows may be far from the truth.", "The chief couplings in meV, each with the first atom's number of such neighbours and how their spins lie: Np–Np −0.20 (8 at 8.22 Å, opposed), −0.20 (4 at 8.49 Å, parallel).", "All of one atom's couplings add up to: Np +0.81 meV. In such a sum each counts as positive where it favours this order. In the model, parallel spins lie 1.6 meV per spin above this order, with the structure held.", "In the model this order is stable against every small turn, so no spiral, canting or other order lies lower.", "In a classical Monte Carlo (UppASD) it orders at 1.0 K, against 3.1 K in mean field. In two directions or three the order has next to no stiffness against a slow twist, since its couplings are weak there, or cancel. The Monte Carlo's figure then rests on what little holds the order together, and on the shape of the sample that was simulated, so it isn't given as a value. Whether and where the real crystal orders would also depend on quantum fluctuations and on the anisotropy, which is left out. The Curie–Weiss temperature is −9.4 K for these classical spins.", "Magnons, by UppASD's linear spin-wave theory without anisotropy: their band is 1.1 meV wide, and long waves travel at 0.92 km/s in the fastest direction. The long waves' speed in the slowest direction couldn't be settled.", "The remaining notes are on the crystal's structure and ground state.", "The spins lie 8.2 Å or more apart and hardly couple, so they would be paramagnetic at all but the lowest temperatures."]}, "run_times": {"this_property": ["r²SCAN+U single point, 6 runs (18 atoms, spin-polarised): from 2.4 min (16 k-points) to 4.6 min (15 k-points) on 4 vCPUs (Intel Xeon), summing to 20 min.", "r²SCAN+U single point, 4 runs (36 atoms, spin-polarised): from 60 s (6 k-points) to 4.0 min (9 k-points) on 16 vCPUs, summing to 8.9 min.", "UppASD, classical Heisenberg Monte Carlo temperature scan with the model's ground state and spin waves (2 spins and 12 couplings per cell, supercells of some thousands of spins): 19 s on 16 vCPUs (AMD EPYC).", "Together these used 3.8 vCPU-hours."]}}